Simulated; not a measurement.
{"formula": "TlGeRuO6", "space_group": "P312", "property": "magnetic ground state among collinear orders", "method": {"name": "r²SCAN", "program": "dft", "known_error": "On insulators without a U in our tests, it told rightly whether a magnet has a net moment or is an antiferromagnet in 124 of 135, missed measured ordered moments by 0.4 μB on average, and gave an order to 9 of 22 that really have none. Its competing phases and elements may have used any of our builds. Put on one zero, their energies agreed within 0.13 meV per atom in nine of ten, but about one magnetic run in fifty ended in another state."}, "notes": ["The moments are spins alone, and a site's is that within a sphere whose radius is about 0.4 of its atom's shortest bond. That holds only a third to three quarters of a 4d or 5d ion's spin.", "The values with spin–orbit coupling rest on a further run, with no atom moved and the spins started along c. All the others leave it out.", "The magnetic orders were compared without spin–orbit coupling, which is strong on Ru, and can change which is lowest."], "caution": "Some of these results are doubtful; see the notes after them.", "values": {"magnetic_order": "antiferromagnetic", "kind_of_order_is_decided_in_this_method": true, "net_moment_μB_per_formula_unit": 0.0, "site_moments_μB": {"Ru": [1.48, -1.48], "O": [0.09, -0.09]}, "with_spin_orbit": {"sizes_of_spin_moments_μB": {"Ru": 1.47}}, "without_it_on_the_same_k_points": {"sizes_of_spin_moments_μB": {"Ru": 1.48}}, "list_of_orders": [{"order": "the ground state's order (spins opposed in all of the Ru–Ru pairs at 4.71 Å and 2/3 at 5.07 Å)", "energy_meV_per_magnetic_atom": -63}, {"order": "spins opposed in half of the Ru–Ru pairs at 4.71 Å and 2/3 at 5.07 Å", "energy_meV_per_magnetic_atom": -61}, {"order": "spins opposed in none of the Ru–Ru pairs at 4.71 Å and 2/3 at 5.07 Å", "energy_meV_per_magnetic_atom": -58}, {"order": "spins opposed in all of the Ru–Ru pairs at 4.71 Å and none at 5.07 Å", "energy_meV_per_magnetic_atom": -17.7}, {"order": "parallel spins", "energy_meV_per_magnetic_atom": 0}]}, "structure": {"cell": {"a": 5.07, "c": 4.707}, "sites": [["Tl", "1a", 0, 0, 0], ["Ge", "1d", "1/3", "2/3", 0.5], ["Ru", "1f", "2/3", "1/3", 0.5], ["O", "6l", 0.0073, 0.3713, 0.2794]], "relaxed_in": "r²SCAN", "starting_structure": "a calculated one from the Alexandria database"}, "ground_state": {"method": "r²SCAN", "program": "dft", "energy_above_hull_meV_per_atom": 7}, "notes_on_the_results": {"notes": ["By their coarse meshes of k-points, the list's energies can be several meV off.", "Spins are opposed in all of the Ru–Ru pairs at 4.71 Å and in 2/3 at 5.07 Å. The spins form alternating (101) layers, 3.2 Å apart.", "This is the lowest state found from seven collinear starts. The list's distances and energies, per Ru, are from rougher runs with fewer k-points, on the structure relaxed from parallel spins. With the two compared states relaxed and with the full k-points, this state lies 64 meV per Ru below parallel spins. The list leaves out the state without moments, which lies at +697.", "By our own fit to the orders' energies, the couplings compete. So a non-collinear order, which this search leaves out, is likely to be lower.", "Without a U, the gap in r²SCAN of a compound with moments on an open d shell can be several times too narrow."]}}